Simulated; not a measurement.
{"formula": "NbNiP2", "space_group": "Pnma", "property": "Bader charges", "method": {"name": "r²SCAN, with Bader's analysis of the density", "program": "our DFT code", "known_error": "In our tests on over 100 crystals, our DFT code's and VASP's mean charges of an element differed by 0.01 e in the median, and by about 0.3 e at most, in perchlorates, where our DFT code's match a calculation with all the electrons."}, "notes": ["Sites are numbered by element in the order of the structure's list, and are given only where an element's atoms differ by 0.05 e or more.", "A Bader charge is not an oxidation state: in a salt it's usually smaller, and in an alloy it also counts how the atoms share the space.", "Our own script averages the atoms' charges, and gives any maximum of the density on a bond between two like atoms of a non-metal or metalloid to those atoms.", "Electrons between the atoms, as in an electride, count as an atom's unless the density has a maximum there.", "The remaining notes are on the crystal's structure and ground state.", "A real form can lie above another if it is made at high pressure or temperature. DFT can also misrank two forms, as r²SCAN puts rutile above anatase, and hcp Co above bcc."], "caution": "The crystal's structure or ground state is in some doubt; see the notes after the results.", "structure": {"cell": {"a": 5.393, "b": 3.339, "c": 12.187}, "sites": [["Nb", "4c", 0.0142, 0.25, 0.1702], ["Ni", "4c", 0.017, 0.25, 0.4147], ["P", "4c", 0.1375, 0.25, 0.6901], ["P", "4c", 0.1949, 0.25, 0.9633]], "relaxed_in": "r²SCAN", "starting_structure": "a measured one from the Crystallography Open Database"}, "values": {"mean_charges_e": {"Nb": 1.38, "Ni": 0.1, "P": -0.74}, "charges_of_unlike_sites_e": {"P1": -0.84, "P2": -0.64}, "mean_basin_volumes_Å3": {"Nb": 12.5, "Ni": 10.6, "P": 15.9}}, "ground_state": {"method": "r²SCAN", "program": "our DFT code", "energy_above_hull_meV_per_atom": 11, "magnetic_order": "none"}, "notes_on_the_results": {"notes": ["The remaining notes are on the crystal's structure and ground state.", "The crystal lies 11 meV per atom above another structure of this formula, one built by analogy with a form of WNiP₂, in space group P6_3/mmc."]}, "run_times": {"this_property": ["Our DFT code, r²SCAN single point with Bader charges (16 atoms, 396 k-points): 12 s on 16 vCPUs (AMD EPYC)."]}}